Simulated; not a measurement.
{"formula": "TiNi12Sn3", "space_group": "P4/mmm", "property": "electric field gradients and quadrupole couplings", "method": {"name": "r²SCAN", "program": "our DFT code", "known_error": "In our tests on 74 crystals, 83 quadrupole couplings of various elements lay typically 10% from the measured ones, and within 25% four times in five, though small ones can be far off."}, "notes": ["The gradients are for atoms at rest. Vzz is the tensor's principal value of largest size. A coupling is the size of eQVzz/h, for the isotope's tabulated quadrupole moment Q (Stone, IAEA, INDC(NDS)-0833, 2021). A site's number counts its element's sites in the structure's order.", "Spin–orbit coupling is left out, which can move the gradients at and beside Sn. In our tests it moved some heavy elements' by next to nothing, and Bi's in Bi₂Se₃ by over half."], "caution": "Some of these results are doubtful; see the notes after them.", "values": {"sites": {"Ti": {"Vzz_1e21_V_per_m2": 1.03, "asymmetry": 0.0, "Vzz_axis": "along c", "isotope": "49Ti", "quadrupole_coupling_size_MHz": 6.12, "highest_NQR_line_MHz": 1.31}, "Ni1": {"Vzz_1e21_V_per_m2": -4.01, "asymmetry": 0.0, "isotope": "61Ni", "quadrupole_coupling_size_MHz": 15.7, "highest_NQR_line_MHz": 7.85}, "Ni2": {"Vzz_1e21_V_per_m2": -4.09, "asymmetry": 0.0, "isotope": "61Ni", "quadrupole_coupling_size_MHz": 16.0, "highest_NQR_line_MHz": 8.01}, "Ni3": {"Vzz_1e21_V_per_m2": -3.81, "asymmetry": 0.0, "isotope": "61Ni", "quadrupole_coupling_size_MHz": 14.9, "highest_NQR_line_MHz": 7.46}, "Ni4": {"Vzz_1e21_V_per_m2": -3.95, "asymmetry": 0.23, "isotope": "61Ni", "quadrupole_coupling_size_MHz": 15.5, "highest_NQR_line_MHz": 7.81}, "Ni5": {"Vzz_1e21_V_per_m2": -4.32, "asymmetry": 0.02, "isotope": "61Ni", "quadrupole_coupling_size_MHz": 16.9, "highest_NQR_line_MHz": 8.46}, "Sn1": {"Vzz_1e21_V_per_m2": 0.3, "asymmetry": 0.0}, "Sn2": {"Vzz_1e21_V_per_m2": 0.86, "asymmetry": 0.0}}}, "structure": {"cell": {"a": 3.667, "c": 14.571}, "sites": [["Ti", "1a", 0, 0, 0], ["Ni", "1c", 0.5, 0.5, 0], ["Ni", "1d", 0.5, 0.5, 0.5], ["Ni", "2h", 0.5, 0.5, 0.2463], ["Ni", "4i", 0, 0.5, 0.1175], ["Ni", "4i", 0, 0.5, 0.3726], ["Sn", "1b", 0, 0, 0.5], ["Sn", "2g", 0, 0, 0.2455]], "relaxed_in": "r²SCAN", "starting_structure": "a calculated one from the Alexandria database"}, "ground_state": {"method": "r²SCAN", "program": "our DFT code", "energy_above_hull_meV_per_atom": 4, "magnetic_order": "none"}, "notes_on_the_results": {"notes": ["The gradient at Ni1, Ni2, Ni3, Ni4 and Ni5 is less sure than the known error says. In our repeats of gradients over 0.3 × 10²¹ V/m² that passed our other checks, our DFT code's and VASP's sizes differed by over a quarter at 17 of 48 sites of Ni and 12 of 44 of Ir, against 4% of all others.", "At Ni1, Ni2, Ni3, Ni4, Ni5, Sn1 and Sn2, a coarser mesh of k-points may change the gradient by up to a quarter, or by 0.04 × 10²¹ V/m² where it is small."]}, "run_times": {"this_property": ["Our DFT code, r²SCAN single point with electric field gradients (16 atoms, 864 k-points): 17 s on 16 vCPUs (AMD EPYC).", "Our DFT code, r²SCAN single point with electric field gradients (16 atoms, 484 k-points): 68 s on 4 vCPUs (Intel Xeon).", "Together these used 9.1 vCPU-minutes."]}}